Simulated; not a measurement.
{"formula": "Ag2Mo2O7", "space_group": "P-1", "property": "point defect", "of": {"defect": "O vacancy", "site": ["O", "2i", 0.1669, 0.0537, 0.6667]}, "method": {"name": "HSE06 supercell at one k-point, with the atoms held where r²SCAN left them after a search in PBEsol, and corrected for its size", "program": "VASP 6.6.1, with our DFT code for the band gap and the permittivities, and pydefect 0.10.1 for the correction", "known_error": "Seven anion vacancies' levels were 0.5 eV from measured ones on average."}, "notes": ["In such a compound of Mo, HSE06's gap may be too wide as well as too narrow, and the levels' depths err with it.", "The remaining notes are on the crystal's structure and ground state.", "r²SCAN puts Cu's and Ag's filled d levels too high, so such a compound's gap is typically 0.8 to 1.5 eV too narrow, and can close."], "caution": "Some of these results are doubtful; see the notes after them.", "structure": {"cell": {"a": 6.07, "b": 7.523, "c": 7.672, "alpha": 111.51, "beta": 92.5, "gamma": 113.14}, "sites": [["Ag", "2i", 0.2061, 0.2135, 0.2255], ["Ag", "2i", 0.2266, 0.7286, 0.5428], ["Mo", "2i", 0.2408, 0.7295, 0.0433], ["Mo", "2i", 0.3293, 0.3247, 0.7472], ["O", "2i", 0.075, 0.3789, 0.8928], ["O", "2i", 0.1388, 0.7502, 0.8383], ["O", "2i", 0.1669, 0.0537, 0.6667], ["O", "2i", 0.2501, 0.3902, 0.5647], ["O", "2i", 0.3571, 0.6409, 0.2682], ["O", "2i", 0.374, 0.9904, 0.2174], ["O", "2i", 0.4955, 0.3347, 0.0329]], "relaxed_in": "r²SCAN", "starting_structure": "a measured one from the Crystallography Open Database"}, "values": {"host_band_gap_eV": 3.08, "stable_charges": [2, 1, 0], "further_charges_may_be_stable": true, "transition_levels": [{"charges": "+2/+1", "above_valence_band_eV": 1.69, "below_conduction_band_eV": 1.39}, {"charges": "+1/0", "above_valence_band_eV": 2.55, "below_conduction_band_eV": 0.53}]}, "ground_state": {"method": "r²SCAN", "program": "our DFT code", "energy_above_hull_meV_per_atom": 0, "magnetic_order": "none"}, "notes_on_the_results": {"notes": ["Charges from +2 to 0 were calculated, in a supercell of 88 atoms whose images lie 10.0 Å apart. There, at one mean-value k-point, away from Γ, VASP relaxed seven defect structures with PBEsol, and then, with r²SCAN, the best at each charge that the defect held. A relaxation stops, often at its first step in the second functional, once it is predicted to gain under 4 meV more in the first or 8 meV in the second, and that gain is counted. One that runs out of steps may have up to 50 meV left. The size correction (after Kumagai and Oba) uses a static permittivity of 10 to 24 by axis. Of three sites it is on the one that is lowest at a charge of +2, by 0.02 and 0.02 eV in PBEsol. Its other charges were started only there, and on another site its levels may differ. Of the seven sites that O has, only three were calculated.", "VASP then ran HSE06 on three of the defect's structures and on the perfect cell, with the atoms held. Those are the states that were stable in r²SCAN or might become so, and the hybrid hasn't tested any other charge. The valence-band top is the perfect cell's highest level, moved by r²SCAN's step from its k-point to the true top, and the gap of 3.1 eV is HSE06's by our DFT code.", "As the Fermi level rises through the gap, the defect's charge goes from +2 to +1, then 0. (+2/+1) lies 1.69 eV above the valence-band top and 1.39 eV below the conduction-band bottom. (+1/0) lies 2.55 eV above the valence-band top and 0.53 eV below the conduction-band bottom. No negative state was found to be stable in the gap.", "Counting from the valence-band top, the study from r²SCAN's energies, in the same gap, has (+2/+1) at 1.83 eV; (+1/0) not settled.", "At a charge of +2, its nearest Mo (at first 1.72 Å away) moves about 0.6 Å outwards. At a charge of +1, with one unpaired electron and 85% of the atoms' spin on one Mo, its nearest Mo (at first 1.72 Å away) moves about 0.55 Å outwards. At a charge of 0, its nearest Mo (at first 1.72 Å away) moves about 0.6 Å outwards.", "No run was made at a negative charge, since the search stops where PBEsol shows no level of the defect's own for more electrons, so such a state isn't ruled out.", "Another form of this crystal is 2 meV per atom lower, so this one may be unstable to a distortion that this supercell can't hold."]}, "run_times": {"this_property": ["Our DFT code, r²SCAN single point (22 atoms, 36 k-points): 15 s on 4 vCPUs (AMD EPYC).", "Our DFT code, HSE06 single point with band energies (22 atoms, 36 k-points, bands at 2 k-points): 2.8 min on 16 vCPUs (AMD EPYC).", "Our DFT code, r²SCAN single point with band energies (22 atoms, 64 k-points, bands at 4 k-points): 10 s on 16 vCPUs (AMD EPYC).", "Our DFT code, r²SCAN DFPT Γ-point phonons, permittivity and Born charges with their ground state (22 atoms, 64 k-points, further k-points of its own for the field's response): 92 s on 16 vCPUs (AMD EPYC).", "pydefect, finite-size charge corrections, 10 runs: 2 to 3 s each on 4 vCPUs, summing to 23 s.", "Its runs, timed or not, include those on the perfect crystal, and the semilocal search for the defect's structures."]}}